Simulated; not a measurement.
{"formula": "GdCo12B6", "space_group": "R-3m", "property": "plasma frequency and Fermi velocity", "method": {"name": "r²SCAN", "program": "The DFT code and BoltzTraP2 26.3.1", "known_error": "In our tests on 28 metals, its plasma frequencies missed the measured ones by 13% in the median and were mostly too high, most of all in the magnets Fe and FeSn, at 1.7 and 2.6 times the measured."}, "notes": ["BoltzTraP2 interpolated the bands from 1024 irreducible k-points. The sums over the Fermi surface are at 300 K, without spin–orbit coupling. The plasma frequency is Drude's, unscreened. All electrons are taken to have one mean free path λ, which isn't calculated. Correlations that make electrons heavier are left out.", "These are the figures of the magnetic order that is given, and can change much with that order.", "The remaining notes are on the crystal's structure and ground state.", "r²SCAN puts the magnetic metals Cr, Fe and Co too low in energy beside many of their compounds, so one that has been made can seem unstable, most of all where that element is among its competing phases.", "r²SCAN can give a metal moments that are too large, or that the real one lacks, and can choose the wrong order."], "structure": {"cell": {"a": 9.357, "c": 7.363}, "sites": [["Gd", "3a", 0, 0, 0], ["Co", "18g", 0.367, 0, 0.5], ["Co", "18h", 0.0908, 0.9092, 0.3676], ["B", "18h", 0.1488, 0.8512, 0.6208]], "relaxed_in": "r²SCAN", "starting_structure": "a calculated one from the Materials Project"}, "values": {"plasma_frequency_eV": 2.75, "rms_fermi_velocity_1e5_m_per_s": 2.2, "resistivity_times_mean_free_path_1e-16_ohm_m2": 16.9, "lowest_plasma_frequency_eV": 2.49, "highest_plasma_frequency_eV": 2.87, "resistivity_times_mean_free_path_along_best_axis_1e-16_ohm_m2": 16.8, "resistivity_times_mean_free_path_along_worst_axis_1e-16_ohm_m2": 17.1, "spin_polarisation_of_current_percent": 51}, "ground_state": {"method": "r²SCAN", "program": "dft", "energy_above_hull_meV_per_atom": 13, "magnetic_order": "ferrimagnetic"}, "notes_on_the_results": {"notes": ["The plasma frequency is 2.87 eV in the ab plane and 2.49 along c, with a root mean square of 2.75.", "The resistivity times λ is 16.8 × 10⁻¹⁶ Ω m² in the ab plane and 17.1 along c, with a harmonic mean of 16.9.", "The mean plasma frequency is 2.38 eV for the majority spin and 1.37 eV for the minority spin, which add in squares. In these sums the two spins have 0.20 and 0.38 states per eV and atom, with root-mean-square velocities of 3.25 and 1.35 × 10⁵ m/s. With one relaxation time, the current's spin polarisation is 51%, in favour of the majority spin."]}, "run_times": {"this_property": ["r²SCAN single point with band energies, 11 runs (19 atoms, 640 k-points, spin-polarised): from 40 s (bands at 55 k-points) to 83 s (bands at 320 k-points) on 16 vCPUs (AMD EPYC), summing to 11 min.", "BoltzTraP2, band interpolation and Boltzmann transport, 4 runs (19 atoms): from 6 s (22 bands, 146 irreducible k-points) to 12 s (23 bands, 1,024 irreducible k-points) on 4 vCPUs (AMD EPYC), summing to 34 s.", "Together these used 3.0 vCPU-hours."]}}